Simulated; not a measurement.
{"formula": "BaAuAs", "space_group": "P6_3/mmc", "property": "phonon spectrum", "method": {"name": "harmonic phonons by finite displacements in r²SCAN+rVV10", "program": "The DFT code for the forces and phonopy 4.13 for the interpolation, with our own scripts for the force constants and sums", "known_error": "In our tests on crystals that r²SCAN makes metals without moments, the entropy at 298 K was typically 2% from the measured one and at worst 13% too low (13 crystals), the highest optical frequency at Γ, without any longitudinal shift, typically 4% and at worst 14% (14), and the zone's boundary wasn't tested."}, "notes": ["The force constants are from frozen waves at 8 distinct wavevectors, on a superlattice that is at least 18 Å across.", "The electrons are smeared by 0.15 eV, which weakens any anomaly that comes from the Fermi surface.", "The sums over the modes are given whether or not the crystal survives to each temperature, and leave out anharmonicity, thermal expansion and the electrons' part.", "The k-points can move a metal's low modes far: in our tests a denser mesh raised one by half in one metal, and made a large imaginary one real in another.", "An instability that the Fermi surface causes between the calculated wavevectors could be missed, as could a weak one to a uniform strain.", "The Debye temperature is that of a Debye spectrum with the same mean frequency, and can lie far from the usual one, which rests on the sound waves.", "The dispersion's lines are in the reciprocal axes of the conventional cell, and run from Γ up to the wave that doubles the primitive cell. A point with * is interpolated, which is least sure for the lowest branches, and can make a real mode imaginary.", "The values leave out spin–orbit coupling."], "caution": "Some of these results are doubtful; see the notes after them.", "values": {"has_imaginary_modes": false, "highest_frequency_cm-1": 196, "optical_frequencies_at_gamma_cm-1": [53, 53, 65, 72, 72, 74, 84, 84, 107, 108, 124, 141, 141, 144, 144], "frequencies_at_zone_boundary_cm-1": {"A": [34, 34, 34, 34, 50, 50, 80, 80, 80, 80, 84, 84, 136, 136, 142, 142, 142, 142], "M": [51, 53, 54, 68, 68, 72, 74, 80, 81, 90, 92, 92, 109, 112, 180, 182, 182, 184], "L": [53, 53, 62, 62, 70, 70, 77, 77, 86, 86, 93, 93, 109, 109, 181, 181, 183, 183]}, "dispersion_cm-1": {"(ζ, 0, 0)": {"ζ = 0": [0, 0, 0, 53, 53, 65, 71, 71, 74, 84, 84, 107, 108, 124, 141, 141, 144, 144], "ζ = 1/8*": [20, 21, 40, 53, 55, 60, 73, 76, 79, 83, 86, 106, 107, 119, 150, 153, 153, 155], "ζ = 1/4": [38, 39, 54, 57, 60, 68, 76, 79, 80, 87, 93, 102, 105, 109, 167, 170, 171, 174], "ζ = 3/8*": [48, 54, 54, 57, 65, 76, 78, 78, 78, 89, 96, 97, 107, 107, 177, 179, 181, 182], "ζ = 1/2": [51, 53, 54, 68, 68, 72, 74, 80, 81, 90, 92, 92, 109, 112, 180, 182, 182, 184]}, "(ζ, ζ, 0)": {"ζ = 0": [0, 0, 0, 53, 53, 65, 71, 71, 74, 84, 84, 107, 108, 124, 141, 141, 144, 144], "ζ = 1/6*": [44, 45, 56, 57, 61, 72, 73, 82, 85, 86, 95, 101, 105, 106, 169, 170, 177, 180], "ζ = 1/4": [53, 56, 57, 62, 66, 72, 76, 83, 85, 87, 99, 99, 103, 107, 172, 173, 191, 191], "ζ = 1/3*": [53, 54, 62, 62, 72, 72, 78, 78, 82, 90, 100, 100, 104, 104, 171, 171, 194, 196], "ζ = 1/2": [51, 53, 54, 68, 68, 72, 74, 80, 81, 90, 92, 92, 109, 112, 180, 182, 182, 184]}, "(0, 0, ζ)": {"ζ = 0": [0, 0, 0, 53, 53, 65, 71, 71, 74, 84, 84, 107, 108, 124, 141, 141, 144, 144], "ζ = 1/8*": [9, 9, 16, 51, 51, 64, 73, 73, 75, 84, 84, 102, 112, 129, 141, 141, 144, 144], "ζ = 1/4*": [18, 18, 30, 47, 47, 61, 75, 75, 77, 83, 83, 95, 120, 135, 141, 141, 143, 143], "ζ = 3/8*": [26, 26, 41, 41, 41, 57, 78, 78, 80, 82, 82, 89, 129, 138, 142, 142, 143, 143], "ζ = 1/2": [34, 34, 34, 34, 50, 50, 80, 80, 80, 80, 84, 84, 136, 136, 142, 142, 142, 142]}}, "density_of_states": {"bin_width_cm-1": 10, "percent_of_modes": [0, 0, 1, 2, 4, 14, 9, 13, 14, 9, 10, 2, 1, 0, 1, 2, 3, 10, 5, 2]}, "mean_frequency_cm-1": 99, "mean_frequency_by_element_cm-1": {"Ba": 87, "Au": 70, "As": 139}, "debye_temperature_of_the_mean_frequency_K": 189, "widest_gap_cm-1": 0, "zero_point_energy_meV_per_atom": 18.3, "vibrational_free_energy_meV_per_atom": {"50 K": 17, "100 K": 9, "200 K": -22, "298 K": -64, "600 K": -239, "1000 K": -531}, "vibrational_entropy_J_per_K_mol_atoms": {"50 K": 8.7, "100 K": 21.0, "200 K": 36.6, "298 K": 46.3, "600 K": 63.5, "1000 K": 76.2}, "isochoric_heat_capacity_J_per_K_mol_atoms": {"50 K": 14.0, "100 K": 20.8, "200 K": 23.7, "298 K": 24.4, "600 K": 24.8, "1000 K": 24.9}, "isochoric_specific_heat_at_298_K_J_per_g_K": 0.179, "mean_on_site_force_constant_N_per_m": {"Ba": 65, "Au": 67, "As": 95}, "rms_displacement_along_one_axis_at_298_K_Å": {"Ba": 0.097, "Au": 0.103, "As": 0.098}, "rms_displacement_along_one_axis_at_0_K_Å": {"Ba": 0.039, "Au": 0.037, "As": 0.044}, "rms_displacement_by_axis_at_298_K_Å": {"Ba": {"c": 0.096, "perpendicular to c": 0.098}, "Au": {"c": 0.104, "perpendicular to c": 0.103}, "As": {"c": 0.12, "perpendicular to c": 0.084}}}, "structure": {"cell": {"a": 4.553, "c": 9.032}, "sites": [["Ba", "2a", 0, 0, 0], ["Au", "2c", "1/3", "2/3", 0.25], ["As", "2d", "1/3", "2/3", 0.75]], "relaxed_in": "r²SCAN+rVV10", "starting_structure": "a calculated one from the Materials Project"}, "ground_state": {"method": "r²SCAN+rVV10", "program": "dft", "energy_above_hull_meV_per_atom": 0, "magnetic_order": "none"}, "notes_on_the_results": {"notes": ["The zone's boundary is listed only where a wave doubles the cell. The softest mode there has 56% of its kinetic energy on Au, 28% on Ba and 16% on As, and moves the atoms mostly perpendicular to c. Au moves furthest.", "The spectrum has no gap wider than 6 cm⁻¹.", "It's calculated as a metal, without LO–TO splitting, so if the real crystal has a gap, the top of each band of modes may be too low."]}, "run_times": {"this_property": ["r²SCAN+rVV10 single point (6 atoms, 864 k-points): 19 s on 4 vCPUs (AMD EPYC).", "r²SCAN+rVV10 single point, 27 runs: from 15 s (6 atoms, 864 k-points) to 2.3 min (24 atoms, 216 k-points) on 16 vCPUs (AMD EPYC), summing to 35 min.", "phonopy, phonon spectrum and thermal properties from given force constants (6 atoms): 2 s on 4 vCPUs (AMD EPYC).", "phonopy, phonon density of states from given force constants (6 atoms): 2 s on 4 vCPUs (AMD EPYC).", "phonopy, phonon dispersion from given force constants (6 atoms): 2 s on 4 vCPUs (AMD EPYC).", "Together these used 9.4 vCPU-hours."]}}